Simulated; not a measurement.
{"property": "hyperfine couplings of a paramagnetic defect, as ESR and ENDOR would see them", "host": "4H-SiC", "formula": "SiC", "defect": "Cl on a site of C next to Si on a site of C", "symbol": "Cl_C–Si_C", "charge": 2, "spin_S": "1/2", "lies_on": "the hexagonal site of C and the quasi-cubic site of C", "method": "Every coupling is calculated by DFT, and not measured, in the plane-wave PAW program VASP 6.6.1 (a patched build), with the tensors as in Szász, Hornos, Marsman and Gali (Phys. Rev. B 88, 075202). Each is under its method's name: the screened hybrid HSE06; DD-PBE0, an unscreened hybrid with a share of 1/ε∞ = 0.151 of exact exchange (with ε∞ from r²SCAN in our DFT code); the meta-GGA r²SCAN; or the GGA PBEsol. With less exact exchange a trapped carrier tends to spread further. The cell has 160 sites, on r²SCAN's lattice from our DFT code, with the Γ point alone, a cutoff of 400 eV and the PAW files C, Cl_GW and Si_GW. The starting structure and the spin came from an earlier search over sites, shapes and spins, in r²SCAN and HSE06 in our DFT code. HSE06 relaxed it at that spin, aiming at forces under 0.05 eV/Å. Each method was then made self-consistent at that one structure and spin, from HSE06's orbitals. To show the one k-point's error, which is probably smaller in the hybrids, PBEsol was also run on a 2×2×2 Monkhorst–Pack mesh. The contact term includes VASP's perturbative term for the core's polarisation at C, which VASP finds with a GGA's potential in every method. It leaves out the frozen core's polarisation at Cl and Si. The calculation is scalar-relativistic, with no spin–orbit coupling, and so has no g shift and no orbital term. It has no vibrations either. Nuclear spins, moments and abundances are from EasySpin's table, after Stone (IAEA INDC(NDS)-0658 and 0650).", "lab_check": "For nuclei other than transition-metal guests' own, the method passed its check against 73 measured couplings of 45 centres: HSE06's median error in a coupling's size was 7%, with 65 within 30%. DD-PBE0's was 7%, r²SCAN's 10% and PBEsol's 19%. HSE06's median error in 16 measured quadrupole couplings' sizes was 8%, and 58 of 71 centres had the point group of their source's model. Signs weren't checked, and many of the measured values were read from abstracts or from others' tables. Another 8 measured centres have no finished calculation.", "known_error": "In tests in HSE06 on a few centres, the largest coupling of the atom with the most spin changed by up to 7% in a cell twice as large (5 centres, in SiC, AlN, Si₃N₄ and HfO₂), by up to 3% with a higher cutoff and finer grids (9 centres), and by under 1% when relaxed further (10). In the first two of those tests, weaker couplings changed by up to 11% and 6%. All of those were at the Γ point. For five more centres in smaller cells of InGaZnO₄, In₂O₃ and ZnO, three of them at a mean-value point, the higher cutoff and finer grids changed none by over 4%. In narrower gaps the spin reaches further, and the errors are larger: for Se⁺ in Si, in PBEsol, 512 sites on a mesh changed the nearest Si's coupling by about 20%, and a weaker one by over a factor of two. Each PAW file was tested on a few small radicals or free ions, against all-electron X2C in PySCF in the same functional, with the coupling's operator by our own code. Each isotope below has VASP's error in a for the worst test with s-like spin, and for the worst with pure p or d spin, whose a comes from polarisation alone, where there was such a test. Those errors are percentages of the all-electron HSE06 value, and a positive one lies on the side away from zero. With p or d spin, much of r²SCAN's and PBEsol's difference from HSE06 in a is this error in the core's treatment, so b and the atoms' spins compare the functionals more fairly. The field gradients weren't tested in that way. Quadrupole couplings of B, Zn, Ga, Ge and In may be somewhat off. Searching 61 defects again, with three times the random moves, found a lower state at 7 of their 183 stable charges (4%).", "definitions": "Couplings are for H = S·A·I, with the state's whole spin S, and include the sign of the isotope's magnetic moment. The isotropic part a is the contact term. The axial part b is half of the dipolar principal value of largest size, so an axial tensor has a + 2b along its axis and a − b across it. At g = 2, 28.0 MHz splits a line by 1 mT. Vzz is the electric field gradient's principal value of largest size, and η is |Vxx − Vyy|/|Vzz|. In the methods other than HSE06, b and Vzz are from the principal values whose axes lie nearest to HSE06's. An atom's spin is the net spin, in electrons, of all the space that is nearer to it than to any other atom, so a vacancy's is shared among its neighbours. The parts by angular momentum are those within its PAW sphere, which misses much of a diffuse orbital and can take in some of a neighbour's. Places are in Å from the defect's middle. They and the axes are in the Cartesian frame of the primitive cell below. A small v is a vacancy.", "structure_in_HSE06": {"in_words": "One Si lies on a 4-fold site of C, with 4 Si at 2.13 to 2.17 Å. One Cl lies on a 4-fold site of C, with 4 Si at 2.23 to 2.54 Å. Those two atoms are 3.17 Å apart.", "atoms_as_element_x_y_z_spin": ["Si -0.81 -0.47 -1.28 0.00", "Cl 0.81 0.47 1.28 0.02", "Si 1.02 0.59 -0.98 0.00", "Si -2.53 0.59 -0.56 0.01", "Si -0.75 -2.49 -0.56 0.01", "Si -0.75 -0.43 -3.45 0.00", "Si 0.80 2.58 2.00 0.02", "Si 2.63 -0.60 2.00 0.02", "Si -1.28 -0.74 2.08 0.33"]}, "spin_on_all_atoms_by_element": {"HSE06": {"C": 0.27, "Cl": 0.02, "Si": 0.71}, "DD-PBE0": {"C": 0.27, "Cl": 0.02, "Si": 0.71}, "r²SCAN": {"C": 0.27, "Cl": 0.02, "Si": 0.71}, "PBEsol": {"C": 0.29, "Cl": 0.02, "Si": 0.69}, "PBEsol on the mesh": {"C": 0.3, "Cl": 0.02, "Si": 0.68}}, "isotopes": {"³⁵Cl": {"I": "3/2", "γ/2π_MHz/T": 4.177, "Q_barn": -0.0817, "natural_abundance_percent": 75.78, "tests_on_radicals": {"with s-like spin": {"all_electron_a_in_HSE06_MHz": 75.1, "VASP's_error_percent": {"HSE06": 2, "r²SCAN": -10, "PBEsol": 9}}, "with pure p spin": {"all_electron_a_in_HSE06_MHz": -17.0, "VASP's_error_percent": {"HSE06": -28, "r²SCAN": 82, "PBEsol": -97}}, "VASP's_error_in_b_in_HSE06_percent": 0}}, "²⁹Si": {"I": "1/2", "γ/2π_MHz/T": -8.465, "natural_abundance_percent": 4.6832, "tests_on_radicals": {"with s-like spin": {"all_electron_a_in_HSE06_MHz": -416, "VASP's_error_percent": {"HSE06": 1, "r²SCAN": -5, "PBEsol": 2}}, "with pure p spin": {"all_electron_a_in_HSE06_MHz": -145, "VASP's_error_percent": {"HSE06": 3, "r²SCAN": -15, "PBEsol": 8}}, "VASP's_error_in_b_in_HSE06_percent": -1}}, "¹³C": {"I": "1/2", "γ/2π_MHz/T": 10.708, "natural_abundance_percent": 1.07, "tests_on_radicals": {"with s-like spin": {"all_electron_a_in_HSE06_MHz": 288, "VASP's_error_percent": {"HSE06": 1, "r²SCAN": 9, "PBEsol": 5}}, "with pure p spin": {"all_electron_a_in_HSE06_MHz": 83.2, "VASP's_error_percent": {"HSE06": 5, "r²SCAN": 40, "PBEsol": 19}}, "VASP's_error_in_b_in_HSE06_percent": 3}}}, "about_the_shells": "No symmetry was imposed on the runs. The approximate point group has those of the crystal's operations that keep the nearby atoms within 0.07 Å (0.2 Å in a flexible network, if its bonds match), and the main spins and their couplings within 15%, in HSE06 or on a mesh if one was run. Spins and tensors are averaged over it, since the supercell and its k-point often have less symmetry than the defect. Where they split like nuclei by more than that, the group found is too low. A shell is the nuclei of one element that lie about as far from the defect's middle and whose principal values match within about 5% of the largest, by symmetry or by chance. Its values are their mean, and its place, neighbours and axis are those of one of them. Only the defect's own atoms, those with the most spin and the most strongly coupled are given, and none that lies nearly as close to the defect's image in the next cell. The values are for one frozen structure, whose spin can be gathered on fewer atoms than ESR finds. A real centre that hops or tunnels between like distortions shows their average, and one on another of the host's sites may differ.", "approximate_point_group": "Cs", "shells": [{"nucleus": "³⁵Cl", "count": 1, "role": "the defect's own", "place_Å": "0.81 0.47 1.28", "from_the_nearest_atom_with_the_most_spin_Å": 2.54, "neighbours": "4 Si at 2.23 to 2.54 Å", "spin_on_each_atom": {"HSE06": 0.02, "DD-PBE0": 0.02, "r²SCAN": 0.019, "PBEsol": 0.02, "PBEsol on the mesh": 0.021}, "spin_in_its_sphere_in_HSE06": {"s": 0.007, "p": 0.004, "d": 0.002}, "isotropic_a_MHz": {"HSE06": 66.4, "DD-PBE0": 70.3, "r²SCAN": 64.0, "PBEsol": 80.4, "PBEsol on the mesh": 78.4}, "axial_b_MHz": {"HSE06": 1.49, "DD-PBE0": 1.5, "r²SCAN": 1.44, "PBEsol": 1.53, "PBEsol on the mesh": 1.35}, "principal_values_in_HSE06_MHz": [69.4, 64.9, 64.9], "axis_of_b_in_HSE06": "-0.53 -0.31 0.79", "quadrupole_coupling_eQVzz/h_MHz": {"HSE06": 9.93, "DD-PBE0": 9.62, "r²SCAN": 9.52, "PBEsol": 8.64, "PBEsol on the mesh": 9.4}, "η_in_HSE06": 0.34}, {"nucleus": "²⁹Si", "count": 1, "role": "the defect's own", "place_Å": "-0.81 -0.47 -1.28", "from_the_nearest_atom_with_the_most_spin_Å": 3.41, "neighbours": "4 Si at 2.13 to 2.17 Å", "spin_on_each_atom": {"HSE06": 0.0, "DD-PBE0": 0.0, "r²SCAN": 0.0, "PBEsol": 0.0, "PBEsol on the mesh": 0.001}, "isotropic_a_MHz": {"HSE06": 1.16, "DD-PBE0": 1.05, "r²SCAN": 1.18, "PBEsol": 0.91, "PBEsol on the mesh": 0.82}, "axial_b_MHz": {"HSE06": -0.15, "DD-PBE0": -0.16, "r²SCAN": -0.15, "PBEsol": -0.16, "PBEsol on the mesh": -0.14}, "principal_values_in_HSE06_MHz": [1.4, 1.23, 0.85], "axis_of_b_in_HSE06": "-0.45 -0.26 0.85"}, {"nucleus": "²⁹Si", "count": 1, "role": "the one with the most spin in HSE06", "place_Å": "-1.28 -0.74 2.08", "neighbours": "3 C at 1.84 Å, 1 Cl at 2.54 Å and 3 Si at 2.62 to 2.64 Å", "spin_on_each_atom": {"HSE06": 0.334, "DD-PBE0": 0.316, "r²SCAN": 0.333, "PBEsol": 0.261, "PBEsol on the mesh": 0.271}, "spin_in_its_sphere_in_HSE06": {"s": 0.018, "p": 0.143, "d": 0.012}, "isotropic_a_MHz": {"HSE06": -145, "DD-PBE0": -133, "r²SCAN": -166, "PBEsol": -113, "PBEsol on the mesh": -103}, "axial_b_MHz": {"HSE06": -48.6, "DD-PBE0": -46.3, "r²SCAN": -47.2, "PBEsol": -38.9, "PBEsol on the mesh": -41.2}, "principal_values_in_HSE06_MHz": [-242, -96.8, -96.8], "axis_of_b_in_HSE06": "0.82 0.47 -0.33"}, {"nucleus": "²⁹Si", "count": 2, "place_Å": "-3.90 -0.45 1.91", "from_the_nearest_atom_with_the_most_spin_Å": 2.64, "neighbours": "4 C at 1.88 to 1.89 Å and 1 Si at 2.64 Å", "spin_on_each_atom": {"HSE06": 0.047, "DD-PBE0": 0.045, "r²SCAN": 0.044, "PBEsol": 0.039, "PBEsol on the mesh": 0.04}, "spin_in_its_sphere_in_HSE06": {"s": 0.003, "d": 0.013}, "isotropic_a_MHz": {"HSE06": -31.3, "DD-PBE0": -31.2, "r²SCAN": -28.2, "PBEsol": -31.5, "PBEsol on the mesh": -24.8}, "axial_b_MHz": {"HSE06": -0.75, "DD-PBE0": -0.76, "r²SCAN": -0.65, "PBEsol": -0.79, "PBEsol on the mesh": -0.8}, "principal_values_in_HSE06_MHz": [-32.8, -30.6, -30.5], "axis_of_b_in_HSE06": "-0.49 0.65 -0.59"}, {"nucleus": "¹³C", "count": 1, "place_Å": "-2.30 -1.33 6.30", "from_the_nearest_atom_with_the_most_spin_Å": 4.38, "neighbours": "4 Si at 1.87 to 1.89 Å", "spin_on_each_atom": {"HSE06": 0.017, "DD-PBE0": 0.017, "r²SCAN": 0.017, "PBEsol": 0.015, "PBEsol on the mesh": 0.017}, "spin_in_its_sphere_in_HSE06": {"s": 0.004, "p": 0.008}, "isotropic_a_MHz": {"HSE06": 24.6, "DD-PBE0": 23.9, "r²SCAN": 24.5, "PBEsol": 21.8, "PBEsol on the mesh": 22.5}, "core's_part_of_a_in_HSE06_MHz": -1.13, "axial_b_MHz": {"HSE06": 1.62, "DD-PBE0": 1.58, "r²SCAN": 1.6, "PBEsol": 1.44, "PBEsol on the mesh": 1.67}, "principal_values_in_HSE06_MHz": [27.8, 23.0, 22.9], "axis_of_b_in_HSE06": "-0.07 -0.04 1.00"}, {"nucleus": "¹³C", "count": 2, "place_Å": "-2.40 0.50 1.30", "from_the_nearest_atom_with_the_most_spin_Å": 1.84, "neighbours": "4 Si at 1.84 to 1.88 Å", "spin_on_each_atom": {"HSE06": 0.026, "DD-PBE0": 0.026, "r²SCAN": 0.025, "PBEsol": 0.025, "PBEsol on the mesh": 0.024}, "spin_in_its_sphere_in_HSE06": {"s": 0.003, "p": 0.004}, "isotropic_a_MHz": {"PBEsol": 21.2, "PBEsol on the mesh": 14.2}, "core's_part_of_a_in_HSE06_MHz": -0.11, "axial_b_MHz": {"HSE06": 1.95, "DD-PBE0": 1.86, "r²SCAN": 1.99, "PBEsol": 1.62, "PBEsol on the mesh": 1.76}, "principal_values_in_HSE06_MHz": [27.1, 21.4, 21.1], "axis_of_b_in_HSE06": "0.34 0.75 -0.56"}, {"nucleus": "¹³C", "count": 2, "place_Å": "-2.30 -4.91 1.25", "from_the_nearest_atom_with_the_most_spin_Å": 4.37, "neighbours": "4 Si at 1.87 to 1.90 Å", "spin_on_each_atom": {"HSE06": 0.013, "DD-PBE0": 0.013, "r²SCAN": 0.013, "PBEsol": 0.012, "PBEsol on the mesh": 0.013}, "spin_in_its_sphere_in_HSE06": {"s": 0.003, "p": 0.006}, "isotropic_a_MHz": {"HSE06": 21.1, "DD-PBE0": 20.9, "r²SCAN": 21.0, "PBEsol": 19.8, "PBEsol on the mesh": 17.7}, "core's_part_of_a_in_HSE06_MHz": -0.71, "axial_b_MHz": {"HSE06": 1.2, "DD-PBE0": 1.16, "r²SCAN": 1.18, "PBEsol": 1.02, "PBEsol on the mesh": 1.18}, "principal_values_in_HSE06_MHz": [23.5, 19.9, 19.9], "axis_of_b_in_HSE06": "0.09 0.85 0.53"}, {"nucleus": "²⁹Si", "count": 1, "place_Å": "-2.33 -1.34 4.40", "from_the_nearest_atom_with_the_most_spin_Å": 2.62, "neighbours": "4 C at 1.88 to 1.92 Å and 1 Si at 2.62 Å", "spin_on_each_atom": {"HSE06": 0.057, "DD-PBE0": 0.055, "r²SCAN": 0.055, "PBEsol": 0.049, "PBEsol on the mesh": 0.049}, "spin_in_its_sphere_in_HSE06": {"p": 0.001, "d": 0.016}, "isotropic_a_MHz": {"HSE06": -0.22, "DD-PBE0": -0.13, "r²SCAN": 2.98, "PBEsol": -1.35, "PBEsol on the mesh": -3.29}, "axial_b_MHz": {"HSE06": -1.46, "DD-PBE0": -1.5, "r²SCAN": -1.39, "PBEsol": -1.5, "PBEsol on the mesh": -1.37}, "principal_values_in_HSE06_MHz": [-3.14, 1.31, 1.18], "axis_of_b_in_HSE06": "0.20 0.11 0.97"}], "agreement_between_methods": {"about": "Each is against HSE06. The overlap is 1 − Σ|s − s′|/Σ(|s| + |s′|) over all atoms, and is 1 where their spins are the same. The counts and the mean are over the shells above that have a principal value of 5 MHz or more in HSE06, and the mean is of the changes' sizes, in the principal value whose axis lies nearest to that of HSE06's largest.", "DD-PBE0": {"overlap_of_the_atoms'_spins": 0.97, "shells_with_the_same_sign_of_a": "6 of 6", "same_strongest_shell": true, "mean_change_in_the_largest_principal_value_percent": 3}, "r²SCAN": {"overlap_of_the_atoms'_spins": 0.98, "shells_with_the_same_sign_of_a": "6 of 6", "same_strongest_shell": true, "mean_change_in_the_largest_principal_value_percent": 6}, "PBEsol": {"overlap_of_the_atoms'_spins": 0.88, "shells_with_the_same_sign_of_a": "6 of 6", "same_strongest_shell": true, "mean_change_in_the_largest_principal_value_percent": 12}}, "host_crystal": {"space_group": "P6_3mc", "primitive_cell_Å": ["3.0779 0.0000 0.0000", "-1.5390 2.6655 0.0000", "0.0000 0.0000 10.0772"], "supercell_matrix": [[0, 4, 0], [2, -1, -1], [-5, -2, 0]], "nearest_image_Å": 12.3}, "run_times": ["a rough start in PBEsol or PBEsol+U, an HSE06 relaxation, and the couplings in HSE06 and then in the three other methods, and in PBEsol on a mesh, in VASP (160 atoms): 3,311 s on 16 vCPUs (AMD EPYC)."]}